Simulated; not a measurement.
{"formula": "Sm3SbO3", "space_group": "C2/m", "property": "large polarons", "method": {"name": "r²SCAN, by Fröhlich's model and Feynman's solution of it, from the band masses, the Born charges and the vibrations at Γ", "program": "our DFT code", "known_error": "In our tests on six simple semiconductors and halides, the electrons' coupling lay within 20% of the value that follows from measurements in five (listed by Devreese, arXiv:cond-mat/0004497) and was half of it in CuCl (whose measured phonon we took from memory), and holes, edges of d or f bands and compounds of Pb, Bi or Po weren't tested; none of those tests used our PAW files with 4f in the core."}, "notes": ["Spin–orbit coupling is left out. Where an edge is made of the levels of Sb, other than s levels, it can change that carrier's mass severalfold, and the other values change with the mass.", "With 4f held in the core, the band edges are those of the other electrons, and the real crystal may have a 4f level between them.", "Masses are in electron masses, at the polar phonons' energy from each band edge, and α is the Fröhlich coupling. The model leaves out short-range forces, which can trap a carrier whatever its α.", "Here k is in the reciprocal vectors of the cell that is given.", "The remaining notes are on the crystal's structure and ground state.", "Sm is calculated as trivalent, with its 4f electrons held in the core, so their moment and levels are left out. Its PAW file is pslibrary's, regenerated with an added f projector that was set by agreement with VASP.", "Sm's empty 4f level may really lie below the conduction band, and narrow the gap.", "The ground state's values with spin–orbit coupling are our DFT code's without it, plus the changes that VASP finds in r²SCAN, since our DFT code can't add it with our PAW files that hold 4f electrons in the core."], "caution": "Some of these results are doubtful; see the notes after them.", "values": {"electron_frohlich_coupling": 1.86, "electron_polaron_binding_meV": 78, "electron_polaron_mass_m_e": 2.2, "hole_frohlich_coupling": 1.37, "hole_polaron_binding_meV": 58, "hole_polaron_mass_m_e": 0.5, "mean_longitudinal_polar_phonon_meV": 41}, "structure": {"cell": {"a": 13.421, "b": 3.962, "c": 11.985, "beta": 118.65}, "sites": [["Sm", "4i", 0.1196, 0, 0.442], ["Sm", "4i", 0.1287, 0, 0.8987], ["Sm", "4i", 0.3446, 0, 0.7931], ["Sb", "4i", 0.379, 0, 0.3188], ["O", "4i", 0.0638, 0, 0.1991], ["O", "4i", 0.3105, 0, 0.5898], ["O", "4i", 0.3382, 0, 0.9876]], "relaxed_in": "r²SCAN", "starting_structure": "a measured one from the Crystallography Open Database"}, "ground_state": {"method": "r²SCAN", "program": "our DFT code", "energy_above_hull_meV_per_atom": 23, "magnetic_order_without_4f_moments": "none"}, "notes_on_the_results": {"notes": ["ε∞ is 8.19 and ε₀ is 25.3, and 1/ε∞ − 1/ε₀, as a mean over directions, is 0.0846. The longitudinal polar modes that screen most lie between 15 and 68 meV. One mean stands for them only roughly.", "Electrons, at a point near k = (1, 0.3, 0): the conductivity mass is 1.5, and α uses ⟨√m⟩² = 1.3. Summed over the polar modes, α is 1.86, and with a mean phonon of 41 meV the length √(ħ/2mω) is 8.4 Å. The polaron is bound by 78.1 meV, and its mass is 2.2. By direction and band, the masses run from about 0.90 to 3.2 or more, so one mass stands for them only roughly.", "Holes, at a point near k = (0.21, 0, 0.21): the conductivity mass is 0.33, and α uses ⟨√m⟩² = 0.64. Summed over the polar modes, α is 1.37, and with a mean phonon of 42 meV the length √(ħ/2mω) is 11.9 Å. The polaron is bound by 58.3 meV, and its mass is 0.50. With the band's anisotropy, the coupling adds to the polaron's mass, to first order, as α = 2.27 would in a round band. By direction and band, the masses run from about 0.11 to 4.4 or more, so one mass stands for them only roughly.", "Each band within 0.12 eV of an edge is calculated out to 0.4 Å⁻¹ from it, and interpolated smoothly between the calculated directions. The conductivity mass is from the carriers' mean squared speed in those bands, by Boltzmann's weights. Their kT is set to two fifths of the phonons' energy, so that a parabolic band's current would be carried at that energy.", "For the coupling and the range of masses, a band is taken as a parabola in each direction, which understates α and the polaron's mass where it flattens further out. Where it doesn't reach the phonons' energy, the parabola is fitted where it comes nearest to that, and is rough. In the coupling, a split-off band counts by its Boltzmann factor at 300 K, or is left out if it's over 0.04 eV away and flat in some direction. A polaron's mass is the conductivity mass times the factor that Feynman's whole solution gives for the ellipsoid that best fits its band.", "With so narrow a calculated gap, ε∞ and a light band's mass can be far off, and the polarons' values with them.", "The remaining notes are on the crystal's structure and ground state.", "At its size, the gap in r²SCAN is typically 20 to 40% too narrow, by our tests, and can be under half the real one."]}, "run_times": {"this_property": ["Our DFT code, r²SCAN DFPT Γ-point phonons, permittivity and Born charges with their ground state (14 atoms, 108 k-points, 1,024-point k-mesh for the field's response in a reduced basis): 27 min on 16 vCPUs (AMD EPYC).", "Our DFT code, r²SCAN single point with band energies, 2 runs (14 atoms, 108 k-points, bands at 197 k-points): 12 to 18 s each on 16 vCPUs (AMD EPYC).", "Our DFT code, r²SCAN single point with band energies, 4 runs (14 atoms, 108 k-points): from 17 s (bands at 1 k-point) to 31 s (bands at 15 k-points) on 4 vCPUs, summing to 1.7 min.", "Our DFT code, r²SCAN single point with band energies, 5 runs (14 atoms, 108 k-points): from 9 s (bands at 15 k-points) to 51 s (bands at 197 k-points) on 16 vCPUs (Intel Xeon), summing to 92 s.", "Together these used 7.9 vCPU-hours."]}}